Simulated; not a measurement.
{"formula": "Li2SrAg2Sb2", "space_group": "R-3m", "property": "orbital make-up of the electronic states", "method": {"name": "r²SCAN, with Löwdin's projections of the states", "program": "our DFT code", "known_error": "In our tests on 61 crystals, our DFT code and VASP agreed within 0.05 eV on a centre and 1 point on a share nine times in ten, but another choice of orbitals often changes a share by 10 to 60% of itself, and typically moves a centre by 0.1 eV, or by 0.3 for an early metal's d and 0.7 for a metal's p."}, "notes": ["Our DFT code projects the states on free atoms' orbitals, made orthogonal by Löwdin's method, and our own script averages over energy, so counts and shares are approximate.", "A shell's centre is the mean energy of the middle 80% of its filled states, over all its element's atoms, and its marks are the means around their 10% and 90% points. Its count includes its share of the bonds, so a formally empty shell has one too.", "Energies are from the Fermi level, and states are counted down to −12 eV, or −17 for Sb 5s and Sb 5p. A shell may have gaps between its marks, so its centre is a mean and needn't be a level. Weight in a distant band can pull a mark far out, and the centre too.", "Densities of states are of both spins, and are converged to about 5%, except beside narrow peaks and in dips. Those at the Fermi level are averaged over about 0.1 eV, so beside a steep edge they take in its tail.", "The rest of the states lies in shells that aren't named, such as most elements' outer s, or in no orbital, as between the atoms. Most metals' empty p shells aren't projected on, so their neighbours' counts and shares take in part of that weight.", "The empty d shell of Sr is projected on for the shares, and not for the counts.", "The d shell of Sr is wide enough to take in part of the neighbours' states, so its weight at the Fermi level can be too high.", "These states are calculated without spin–orbit coupling, which would split Sb 5p."], "caution": "The crystal's structure or ground state is in some doubt; see the notes after the results.", "values": {"filled_shells": {"Ag 4d": {"electrons_per_atom": 9.9, "centre_eV": -5.28, "lower_mark_eV": -5.8, "upper_mark_eV": -4.2}, "Sb 5s": {"electrons_per_atom": 1.7, "centre_eV": -9.78, "lower_mark_eV": -10.2, "upper_mark_eV": -6.1}, "Sb 5p": {"electrons_per_atom": 4.6, "centre_eV": -2.66, "lower_mark_eV": -5.5, "upper_mark_eV": -1.2}}, "states_at_the_fermi_level_per_eV_per_atom": 0.078, "mean_states_per_eV_per_atom_in_ranges_from_the_fermi_level": {"−1.5 to 0 eV": 0.17, "−0.3 to 0 eV": 0.046, "0 to 0.3 eV": 0.12, "0 to 1.5 eV": 0.22}, "shares_at_the_fermi_level_percent": {"Sb 5p": 33, "Sr 4d": 24, "Ag 4d": 5, "Sb 5s": 1, "the rest": 37}, "states_at_the_fermi_level_per_eV_per_atom_of_its_element": {"Sr 4d": 0.13, "Ag 4d": 0.014, "Sb 5s": 0.003, "Sb 5p": 0.089}}, "structure": {"cell": {"a": 4.721, "c": 25.264}, "sites": [["Li", "6c", 0, 0, 0.1381], ["Sr", "3a", 0, 0, 0], ["Ag", "6c", 0, 0, 0.4358], ["Sb", "6c", 0, 0, 0.2498]], "relaxed_in": "r²SCAN", "starting_structure": "a calculated one, made by putting other elements into a structure from the Materials Project or the Crystallography Open Database and relaxing it with the learned potential PET-OMat"}, "ground_state": {"method": "r²SCAN", "program": "our DFT code", "energy_above_hull_meV_per_atom": 0, "magnetic_order": "none"}, "notes_on_the_results": {"notes": ["Within 1.5 eV of the Fermi level the density of states, per eV and atom and averaged over about 0.1 eV, is highest (0.53) at the lower end of that range. Within 1.5 eV of the Fermi level it is lowest (0.044) at −0.15 eV.", "The remaining notes are on the crystal's structure and ground state.", "The ground state's bands, in r²SCAN, touch or overlap only slightly, and that functional can close a real gap."]}, "run_times": {"this_property": ["Our DFT code, r²SCAN single point with density of states, 2 runs (7 atoms, 9×9×9 k-mesh, 16×16×16 k-mesh for the density of states): 24 s each on 16 vCPUs (Intel Xeon).", "Of these, the runs added for the analysis of the shells (methods run: r²SCAN) used 6.4 vCPU-minutes.", "Of these, the runs added for the analysis of the Fermi level (methods run: r²SCAN) used 6.4 vCPU-minutes.", "A calculation may also rest on runs that weren't added for it."]}}